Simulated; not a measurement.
{"formula": "ZnInGaTe4", "space_group": "I-4", "property": "band gap", "method": {"name": "HSE06, without phonons or spin–orbit coupling, but for the values that name the coupling", "program": "dft", "known_error": "In our tests on 150 semiconductors to which it gave 1 to 4 eV, HSE06 missed the measured gap by 0.3 eV on average, and was up to about 1 eV too narrow in ionic ones."}, "notes": ["The change that spin–orbit coupling makes to the gap is from HSE06 made self-consistent with it.", "In our tests on 16 gaps under 4 eV, HSE06 with the coupling was 0.2 eV narrower than measured on average, and it can be 1 eV narrower in an ionic crystal.", "Coordinates of k are in the reciprocal axes of the conventional cell."], "values": {"band_gap_eV": 1.84, "gap_type": "direct", "valence_top_at": "Γ", "conduction_bottom_at": "Γ", "least_direct_gap_eV": 1.84, "band_gap_with_spin_orbit_eV": 1.54, "least_direct_gap_with_spin_orbit_eV": 1.54}, "structure": {"cell": {"a": 6.017, "c": 12.229}, "sites": [["Zn", "2a", 0, 0, 0], ["In", "2c", 0, 0.5, 0.25], ["Ga", "2b", 0, 0, 0.5], ["Te", "8g", 0.2199, 0.2763, 0.6276]], "relaxed_in": "r²SCAN+rVV10", "starting_structure": "a calculated one, made by putting other elements into a structure from the Materials Project or the Crystallography Open Database and relaxing it with the learned potential PET-OMat"}, "ground_state": {"method": "r²SCAN+rVV10", "program": "dft", "energy_above_hull_meV_per_atom": 3, "band_gap_eV": 1.44, "band_gap_with_spin_orbit_eV": 1.17, "magnetic_order": "none"}, "notes_on_the_results": {"notes": ["The conduction bands are as low at the zone-boundary point k = (0, 0, 1), to within 0.01 eV."]}, "run_times": {"this_property": ["HSE06 single point with band energies (7 atoms, 75 k-points, bands at 4 k-points): 27 s on 16 vCPUs (AMD EPYC).", "HSE06 single point (7 atoms, 16 k-points): 10 s on 16 vCPUs (AMD EPYC).", "HSE06+SOC single point (7 atoms, 16 k-points): 35 s on 16 vCPUs (AMD EPYC).", "Together these used 19 vCPU-minutes."]}}